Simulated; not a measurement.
{"formula": "Bi2MgF12", "space_group": "P-1", "property": "electronic permittivity and Born charges", "method": {"name": "HSE06 perturbation theory, with the ions held, on the structure from r²SCAN+rVV10", "program": "dft", "known_error": "In our tests of HSE06 on 19 crystals without moments, the electronic permittivity was typically 2% from the measured one, and at worst 35% too low."}, "notes": ["The indices and the reflectance, at normal incidence, hold well below the gap and above the vibrations, and the polarisability is by Clausius and Mossotti's relation. A single permittivity is a mean over directions, and the single index and the reflectance follow from the mean electronic permittivity. The principal indices are listed lowest first, and the birefringence is their spread.", "Tensors have x along a and y in the plane of a and b, and a Born tensor is that of the atom at its site's listed position, with a row for each direction of the field. An element's sites are numbered in the structure's order.", "The structure's stability wasn't tested in HSE06.", "The values leave out spin–orbit coupling.", "The remaining notes are on the crystal's structure and ground state.", "The gap of a halide in r²SCAN+rVV10 is typically 25 to 35% too narrow, by our tests."], "caution": "The crystal's structure or ground state is in some doubt; see the notes after the results.", "values": {"electronic_permittivity": 2.35, "refractive_index": 1.53, "principal_refractive_indices": [1.525, 1.533, 1.537], "birefringence": 0.012, "reflectance_below_the_gap": 0.044, "electronic_polarisability_Å3_per_formula_unit": 14.7, "electronic_permittivity_tensor": [[2.35, -0.01, 0.01], [-0.01, 2.34, 0.01], [0.01, 0.01, 2.35]], "born_charges_e": [{"site": "Bi", "mean": 4.15, "tensor": [[4.2, 0.02, 0.01], [-0.04, 3.98, 0.1], [-0.14, 0.07, 4.28]]}, {"site": "Mg", "mean": 2.38, "tensor": [[2.23, -0.1, -0.34], [0.07, 2.52, -0.09], [0.36, -0.06, 2.39]]}, {"site": "F1", "mean": -1.01, "tensor": [[-0.75, 0.16, 0.15], [0.05, -1.26, -0.44], [0.06, -0.49, -1.02]]}, {"site": "F2", "mean": -0.75, "tensor": [[-0.73, 0.06, -0.18], [0.06, -0.65, 0.09], [-0.15, 0.05, -0.88]]}, {"site": "F3", "mean": -1.03, "tensor": [[-1.23, -0.38, 0.39], [-0.34, -0.88, 0.26], [0.31, 0.24, -0.97]]}, {"site": "F4", "mean": -1.01, "tensor": [[-0.99, 0.24, -0.28], [0.24, -0.85, 0.24], [-0.41, 0.31, -1.19]]}, {"site": "F5", "mean": -0.79, "tensor": [[-0.72, 0.11, 0.12], [0.18, -0.85, -0.17], [0.13, -0.16, -0.79]]}, {"site": "F6", "mean": -0.76, "tensor": [[-0.89, -0.16, -0.03], [-0.19, -0.76, -0.03], [0, 0.01, -0.63]]}]}, "structure": {"cell": {"a": 4.993, "b": 5.431, "c": 8.578, "alpha": 74.06, "beta": 89.55, "gamma": 63.44}, "sites": [["Bi", "2i", 0.2657, 0.5171, 0.7271], ["Mg", "1a", 0, 0, 0], ["F", "2i", -0.0012, 0.7433, 0.8737], ["F", "2i", 0.0507, 0.2481, 0.4617], ["F", "2i", 0.0633, 0.2571, 0.8044], ["F", "2i", 0.4433, 0.7539, 0.0599], ["F", "2i", 0.4455, 0.7507, 0.3805], ["F", "2i", 0.4688, 0.759, 0.7126]], "relaxed_in": "r²SCAN+rVV10", "starting_structure": "a guess, made by putting other elements into another crystal's structure, and relaxing or resizing it with learned potentials"}, "ground_state": {"method": "r²SCAN+rVV10", "program": "dft", "energy_above_hull_meV_per_atom": 0, "magnetic_order": "none"}, "notes_on_the_results": {"notes": ["Light that passes straight through the layers has indices of 1.527 and 1.535, which differ by 0.008.", "The remaining notes are on the crystal's structure and ground state.", "Learned potentials relaxed some other structures of this formula and put them higher, and DFT didn't calculate them, so one may still be lower."]}, "run_times": {"this_property": ["HSE06 single point (15 atoms, 18 k-points): 7 s on 16 vCPUs (AMD EPYC).", "HSE06 DFPT permittivity and Born charges with their ground state (15 atoms, 18 k-points, further k-points of its own for the field's response): 84 s on 16 vCPUs (Intel Xeon).", "Together these used 24 vCPU-minutes."]}}